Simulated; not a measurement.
{"formula": "NbRuCuSn", "space_group": "F-43m", "property": "orbital make-up of the electronic states", "method": {"name": "r²SCAN, with Löwdin's projections of the states", "program": "our DFT code", "known_error": "In our tests on 61 crystals, our DFT code and VASP agreed within 0.05 eV on a centre and 1 point on a share nine times in ten, but another choice of orbitals often changes a share by 10 to 60% of itself, and typically moves a centre by 0.1 eV, or by 0.3 for an early metal's d and 0.7 for a metal's p."}, "notes": ["Our DFT code projects the states on free atoms' orbitals, made orthogonal by Löwdin's method, and our own script averages over energy, so counts and shares are approximate.", "A shell's centre is the mean energy of the middle 80% of its filled states, over all its element's atoms, and its marks are the means around their 10% and 90% points. Its count includes its share of the bonds, so a formally empty shell has one too.", "Energies are from the valence-band top, and states are counted down to −12 eV, or −17 for Nb 4d, Sn 5s and Sn 5p. A shell may have gaps between its marks, so its centre is a mean and needn't be a level. Weight in a distant band can pull a mark far out, and the centre too.", "The shares of the highest filled and the lowest empty state are means over any states that are degenerate with them. Those within 0.3 eV can differ, since a flatter band nearby can outweigh that state.", "The rest of the states lies in shells that aren't named, such as most elements' outer s, or in no orbital, as between the atoms. Most metals' empty p shells aren't projected on, so their neighbours' counts and shares take in part of that weight.", "These states are calculated without spin–orbit coupling, which would split Sn 5p.", "The remaining notes are on the crystal's structure and ground state.", "In an intermetallic compound, boride, carbide or silicide of a transition metal, the gap in r²SCAN can be too wide as well as too narrow."], "structure": {"cell": {"a": 6.324}, "sites": [["Nb", "4a", 0, 0, 0], ["Ru", "4c", 0.25, 0.25, 0.25], ["Cu", "4d", 0.75, 0.75, 0.75], ["Sn", "4b", 0.5, 0.5, 0.5]], "relaxed_in": "r²SCAN", "starting_structure": "a calculated one from the Open Quantum Materials Database"}, "values": {"filled_shells": {"Nb 4d": {"electrons_per_atom": 4.3, "centre_eV": -2.63, "lower_mark_eV": -5.7, "upper_mark_eV": -0.5}, "Ru 4d": {"electrons_per_atom": 7.5, "centre_eV": -2.54, "lower_mark_eV": -4.8, "upper_mark_eV": -0.9}, "Cu 3d": {"electrons_per_atom": 9.7, "centre_eV": -3.32, "lower_mark_eV": -4.3, "upper_mark_eV": -1.7}, "Sn 5s": {"electrons_per_atom": 1.2, "centre_eV": -8.91, "lower_mark_eV": -9.9, "upper_mark_eV": -4.5}, "Sn 5p": {"electrons_per_atom": 3.0, "centre_eV": -4.06, "lower_mark_eV": -6.1, "upper_mark_eV": -0.9}}, "shares_within_0.3_eV_of_the_valence_band_top_percent": {"Nb 4d": 36, "Ru 4d": 36, "Sn 5p": 12, "Cu 3d": 11, "the rest": 4}, "shares_within_0.3_eV_of_the_conduction_band_bottom_percent": {"Nb 4d": 90, "Ru 4d": 4, "Sn 5p": 3, "the rest": 3}, "shares_of_the_highest_filled_state_percent": {"Ru 4d": 45, "Nb 4d": 33, "Sn 5p": 11, "Cu 3d": 7, "the rest": 4}, "shares_of_the_lowest_empty_state_percent": {"Nb 4d": 98, "the rest": 2}}, "ground_state": {"method": "r²SCAN", "program": "our DFT code", "energy_above_hull_meV_per_atom": 105, "magnetic_order": "none"}, "run_times": {"this_property": ["Our DFT code, r²SCAN single point with density of states (4 atoms, 8×8×8 k-mesh, 15×15×15 k-mesh for the density of states): 11 s on 4 vCPUs (AMD EPYC)."]}}